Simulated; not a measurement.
{"formula": "GeSb", "space_group": "C2/m", "property": "Mössbauer parameters", "of": {"nucleus": "121Sb"}, "method": {"name": "r²SCAN+rVV10", "program": "dft", "known_error": "In our tests its isomer shifts missed 16 measured ones by 0.5 mm/s on average, and its quadrupole couplings missed 83 measured ones of various elements, three of them Sb's, by 10% in the median."}, "notes": ["The parameters are for atoms at rest. Velocities are for the γ ray of 37.13 keV. The coupling is eQVzz, for the ground level's tabulated quadrupole moment Q of −543 mb (Stone, IAEA, INDC(NDS)-0833, 2021). A site's number counts its element's sites in the structure's order.", "The isomer shift is against InSb, from the density at the nucleus by a straight line that is fitted to the measured shifts of 16 sites. In our tests that line put InSb itself at +0.47 mm/s, and not at zero. How well it ranks similar crystals hasn't been tested.", "Spin–orbit coupling is left out, which can move the gradients at and beside Sb. In our tests it moved some heavy elements' by next to nothing, and Bi's in Bi₂Se₃ by over half."], "caution": "The crystal's structure or ground state is in some doubt; see the notes after the results.", "structure": {"cell": {"a": 16.386, "b": 4.131, "c": 10.156, "beta": 100.24}, "sites": [["Ge", "4i", 0.0643, 0, 0.0836], ["Ge", "4i", 0.2602, 0, 0.7117], ["Ge", "4i", 0.3724, 0, 0.5821], ["Sb", "4i", 0.0288, 0, 0.332], ["Sb", "4i", 0.3408, 0, 0.9622], ["Sb", "4i", 0.3441, 0, 0.316]], "relaxed_in": "r²SCAN+rVV10", "starting_structure": "a calculated one from the Alexandria database"}, "values": {"sites": {"Sb1": {"isomer_shift_mm_per_s": -1.83, "quadrupole_coupling_mm_per_s": 5.7, "Vzz_1e21_V_per_m2": -13.0, "asymmetry": 0.11, "Vzz_axis": "along a"}, "Sb2": {"isomer_shift_mm_per_s": -1.85, "quadrupole_coupling_mm_per_s": 5.18, "Vzz_1e21_V_per_m2": -11.8, "asymmetry": 0.18, "Vzz_axis": "at 53° to its shortest bond (to Ge)"}, "Sb3": {"isomer_shift_mm_per_s": -2.28, "quadrupole_coupling_mm_per_s": 6.6, "Vzz_1e21_V_per_m2": -15.0, "asymmetry": 0.23, "Vzz_axis": "at 58° to its shortest bond (to Ge)"}}, "mean_isomer_shift_mm_per_s": -1.99}, "ground_state": {"method": "r²SCAN+rVV10", "program": "dft", "energy_above_hull_meV_per_atom": 53, "magnetic_order": "none"}, "notes_on_the_results": {"notes": ["By Löwdin's projections, Sb1's valence shell holds 1.69 s and 3.18 p electrons, of which the p orbital along the axis of Vzz holds 1.19 electrons, and the two across it 0.99 each on average; Sb2's valence shell holds 1.69 s and 3.16 p electrons, of which the p orbital along the axis of Vzz holds 1.18 electrons, and the two across it 0.99 each on average; Sb3's valence shell holds 1.69 s and 3.12 p electrons, of which the p orbital along the axis of Vzz holds 1.19 electrons, and the two across it 0.96 each on average. These counts move charge from anions to cations, so they compare only between sites with like neighbours, and to about 0.03 electron. In our tests such counts followed large changes of a gradient, but not always those of about 10%. In a few test crystals an s electron was worth about −19 mm/s of shift, and a p electron +1.", "The remaining notes are on the crystal's structure and ground state.", "Learned potentials relaxed some other structures of this formula and put them higher, and DFT didn't calculate them, so one may still be lower.", "In r²SCAN+rVV10, a gap as narrow as this crystal's is often half the real one, or less."]}, "run_times": {"this_property": ["r²SCAN+rVV10 single point with electric field gradients (12 atoms, 120 k-points): 12 s on 16 vCPUs (AMD EPYC).", "r²SCAN+rVV10 single point (12 atoms, 120 k-points): 24 s on 16 vCPUs (AMD EPYC).", "Together these used 9.6 vCPU-minutes."]}}